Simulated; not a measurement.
{"formula": "Ca2Fe(BO3)2", "space_group": "C2/m", "property": "band gap and magnetic moments under pressure", "method": {"name": "r²SCAN+U (U = 2.5 eV on Fe), from cells of slightly less and more volume with the shape and atoms relaxed, at 0 K", "program": "dft", "known_error": "In our tests of r²SCAN on nine mostly stiff crystals without moments, the gap's dE/d ln V was on average 1.0 eV from the measured one and its dE/dP 7 meV per GPa, though a soft crystal's error per GPa can be many times that, and those tests say nothing of a magnet's slopes."}, "notes": ["The remaining notes are on the crystal's structure and ground state.", "In our tests on oxides, the gap in r²SCAN with a U missed measured ones by 0.5 eV on average, and was about as often too wide as too narrow.", "r²SCAN+U can choose the wrong magnetic order, or give one to a crystal that really has none."], "caution": "Some of these results are doubtful; see the notes after them.", "structure": {"cell": {"a": 8.726, "b": 5.104, "c": 5.86, "beta": 116.88}, "sites": [["Ca", "4i", 0.2019, 0, 0.6833], ["Fe", "2a", 0, 0, 0], ["B", "4i", 0.4535, 0, 0.2429], ["O", "4i", 0.2797, 0, 0.1375], ["O", "8j", 0.0474, 0.2691, 0.294]], "relaxed_in": "r²SCAN+U (U = 2.5 eV on Fe)", "starting_structure": "a guess, made by putting other elements into a known structure and scaling its cell"}, "values": {"gap_slope_with_pressure_meV_per_GPa": null, "gap_slope_with_log_volume_eV": null, "least_direct_gap_slope_with_log_volume_eV": null, "log_moment_slope_with_log_volume": null, "hydrostatic_bulk_modulus_GPa": null}, "ground_state": {"method": "r²SCAN+U", "program": "dft", "energy_above_hull_meV_per_atom": 29, "band_gap_eV": 3.18, "magnetic_order": "antiferromagnetic"}, "notes_on_the_results": {"notes": ["Under pressure the cell has a strain that costs next to nothing, so no slope is given.", "Its elastic constants didn't settle whether the structure is mechanically stable, and these results are for it with its symmetry kept.", "The remaining notes are on the crystal's structure and ground state.", "The lowest calculated mixture of competing phases rests on the fitted energy of Fe, with which that metal's compounds are usually off by 0.1 eV for each of its atoms, and seldom by over 0.3. Alloys and other metal-rich compounds of Fe are left out in r²SCAN+U, and one of them might lower the mixture."]}, "run_times": {"this_property": ["r²SCAN+U relaxation in a fixed cell, 7 runs (22 atoms, 168 k-points, spin-polarised): from 2.2 min (8 steps) to 5.5 min (12 steps) on 16 vCPUs (Intel Xeon), summing to 24 min."]}}